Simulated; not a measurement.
{"formula": "TaMo3BeB3", "space_group": "Amm2", "property": "electric field gradients and quadrupole couplings", "method": {"name": "r²SCAN", "program": "dft", "known_error": "In our tests on 74 crystals, 83 quadrupole couplings of various elements lay typically 10% from the measured ones, and within 25% four times in five, though small ones can be far off."}, "notes": ["The gradients are for atoms at rest. Vzz is the tensor's principal value of largest size. A coupling is the size of eQVzz/h, for the isotope's tabulated quadrupole moment Q (Stone, IAEA, INDC(NDS)-0833, 2021). A site's number counts its element's sites in the structure's order.", "Spin–orbit coupling is left out, which can move the gradients at and beside Ta. In our tests it moved some heavy elements' by next to nothing, and Bi's in Bi₂Se₃ by over half."], "caution": "Some of these results are doubtful; see the notes after them.", "structure": {"cell": {"a": 6.3, "b": 3.193, "c": 8.575}, "sites": [["Ta", "2a", 0, 0, 0], ["Mo", "2b", 0.5, 0, 0.0043], ["Mo", "4c", 0.245, 0, 0.2952], ["Be", "2b", 0.5, 0, 0.7148], ["B", "2a", 0, 0, 0.7083], ["B", "4c", 0.2478, 0, 0.5867]], "relaxed_in": "r²SCAN", "starting_structure": "a calculated one, made by putting other elements into a structure from the Materials Project or the Crystallography Open Database and relaxing it with the learned potential PET-OMat"}, "values": {"sites": {"Ta": {"Vzz_1e21_V_per_m2": -3.81, "asymmetry": 0.62, "isotope": "181Ta", "quadrupole_coupling_size_MHz": 292, "highest_NQR_line_MHz": 60.1}, "Mo1": {"Vzz_1e21_V_per_m2": -5.98, "asymmetry": 0.0, "isotope": "95Mo", "quadrupole_coupling_size_MHz": 3.18, "highest_NQR_line_MHz": 0.954}, "Mo2": {"Vzz_1e21_V_per_m2": -1.48, "asymmetry": 0.36, "isotope": "95Mo", "quadrupole_coupling_size_MHz": 0.786, "highest_NQR_line_MHz": 0.23}, "Be": {"Vzz_1e21_V_per_m2": 0.08, "asymmetry": 0.87, "isotope": "9Be", "quadrupole_coupling_size_MHz": 0.099, "highest_NQR_line_MHz": 0.055}, "B1": {"Vzz_1e21_V_per_m2": 0.28, "asymmetry": 0.73, "Vzz_axis": "along a", "isotope": "11B", "quadrupole_coupling_size_MHz": 0.279, "highest_NQR_line_MHz": 0.151}, "B2": {"Vzz_1e21_V_per_m2": 0.27, "asymmetry": 0.04, "Vzz_axis": "at 19° to its shortest bond (to B)", "isotope": "11B", "quadrupole_coupling_size_MHz": 0.261, "highest_NQR_line_MHz": 0.131}}}, "ground_state": {"method": "r²SCAN", "program": "dft", "energy_above_hull_meV_per_atom": 0, "magnetic_order": "none"}, "notes_on_the_results": {"notes": ["By Löwdin's projections, B1's p orbital along the axis of Vzz holds 0.80 electrons, and the two across it 0.90 each on average; B2's p orbital along the axis of Vzz holds 0.85 electrons, and the two across it 0.89 each on average. These counts move charge from anions to cations, so they compare only between sites with like neighbours, and to about 0.03 electron. In our tests an imbalance of under 0.2 electron followed the gradient poorly.", "At Ta, Mo1, Mo2 and Be, a coarser mesh of k-points may change the gradient by up to a quarter, or by 0.04 × 10²¹ V/m² where it is small.", "Where the asymmetry is near 1, Vzz's sign and axis say little."]}, "run_times": {"this_property": ["r²SCAN single point with electric field gradients, 2 runs (8 atoms): 8 s (2,000 k-points) and 11 s (4,800 k-points) on 16 vCPUs (AMD EPYC).", "r²SCAN single point (8 atoms, 1,024 k-points): 16 s on 4 vCPUs (AMD EPYC).", "Together these used 6.1 vCPU-minutes."]}}